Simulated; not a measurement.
{"series": "Responses to fields and strains: HfO2 with 3 X on cation sites and 3 P on cation sites, in a cell of 32 formula units, stress-free", "what_changes": "the element X", "about": "These values are gathered from the members' own records, and the series may have further members that aren't given here. A pair of members is compared in the methods that have both. The methods disagree on it if two put it in opposite orders, each by more than any stated margin, and it's otherwise too close to tell if one is within that margin. Signs are counted likewise. A percentage is null where the mean size is within the margin. Agreement between methods doesn't show that they're right.", "quantities": [{"quantity": "the tetragonal phase's mean static permittivity", "methods_and_checks": ["DFT, for one domain at 0 K, from structures that the learned potential PET-MAD proposed. Each functional has its own relaxations. Against measurements, the static permittivity of stress-free cells in r²SCAN+rVV10 had errors of −31 to +145% (8 values) in HfO2 and its alloys and −11 to +27% (6 values) in ZrO2 and its alloys."], "members": [{"member": "Al", "note": "In every method the tetragonal cell has distorted with the cell's own period, and only 50 to 62% of the Hf and Zr that could have eight bonds keep them. That can halve its permittivity. In r²SCAN+rVV10 the tetragonal cell would deform if it were wholly free, so its permittivity is only that of a held cell. The other methods weren't tested for that. The tetragonal phase's ions don't respond linearly to fields of ±1 MV/cm in r²SCAN+rVV10, so its linear values may hold only for much smaller ones."}, {"member": "Ga", "note": "No value in r²SCAN+rVV10. It distorted past our own limits for counting it as that phase."}, {"member": "Sc", "note": "In every method the tetragonal cell has distorted with the cell's own period, and only 50 to 65% of the Hf and Zr that could have eight bonds keep them. That can halve its permittivity. In r²SCAN+rVV10 the tetragonal cell would deform if it were wholly free, so its permittivity is only that of a held cell. The other methods weren't tested for that.", "PBEsol": 34.7, "LDA": 33.6, "HSE06": 32.1}, {"member": "Y", "note": "In every method the tetragonal cell has distorted with the cell's own period, and only 46 to 62% of the Hf and Zr that could have eight bonds keep them. That can halve its permittivity. In r²SCAN+rVV10 the tetragonal cell would deform if it were wholly free, so its permittivity is only that of a held cell. The other methods weren't tested for that.", "PBEsol": 45.1, "LDA": 34.1, "HSE06": 31.1}, {"member": "La", "note": "In every method the tetragonal cell has distorted with the cell's own period, and only 27 to 54% of the Hf and Zr that could have eight bonds keep them. That can halve its permittivity.", "r²SCAN+rVV10": 30.2, "r²SCAN": 30.0, "PBEsol": 34.0, "LDA": 31.6}]}, {"quantity": "the monoclinic phase's mean static permittivity", "methods_and_checks": ["DFT, for one domain at 0 K, from structures that the learned potential PET-MAD proposed. Each functional has its own relaxations. Against measurements, the static permittivity of stress-free cells in r²SCAN+rVV10 had errors of −31 to +145% (8 values) in HfO2 and its alloys and −11 to +27% (6 values) in ZrO2 and its alloys."], "members": [{"member": "Al", "r²SCAN+rVV10": 16.8, "r²SCAN": 17.4, "PBEsol": 17.6, "LDA": 16.5, "HSE06": 17.2}, {"member": "Ga", "r²SCAN+rVV10": 16.9, "r²SCAN": 17.5, "PBEsol": 17.8, "LDA": 16.8, "HSE06": 17.2}, {"member": "Sc", "r²SCAN+rVV10": 16.8, "r²SCAN": 17.3, "PBEsol": 17.6, "LDA": 16.7, "HSE06": 16.7}, {"member": "Y", "r²SCAN+rVV10": 17.4, "r²SCAN": 18.0, "PBEsol": 18.2, "LDA": 17.0, "HSE06": 17.7}, {"member": "La", "r²SCAN+rVV10": 19.1, "r²SCAN": 20.7, "PBEsol": 20.0, "LDA": 18.7}], "agreement": {"margin": 0.2, "all methods": {"on_each_member's_sign": {"agree": 5, "disagree": 0}, "on_each_pair's_order": {"agree": 6, "disagree": 0, "too_close_to_tell": 4}}, "r²SCAN against r²SCAN+rVV10": {"on_each_member's_sign": {"agree": 5, "disagree": 0}, "on_each_pair's_order": {"agree": 7, "disagree": 0, "too_close_to_tell": 3}, "mean_difference": 0.78, "mean_absolute_difference_as_percent_of_the_mean_size": 4.5, "mean_absolute_difference_in_changes_between_members_as_percent_of_their_mean_size": 42.3}, "PBEsol against r²SCAN+rVV10": {"on_each_member's_sign": {"agree": 5, "disagree": 0}, "on_each_pair's_order": {"agree": 7, "disagree": 0, "too_close_to_tell": 3}, "mean_difference": 0.84, "mean_absolute_difference_as_percent_of_the_mean_size": 4.8, "mean_absolute_difference_in_changes_between_members_as_percent_of_their_mean_size": 5.8}, "LDA against r²SCAN+rVV10": {"on_each_member's_sign": {"agree": 5, "disagree": 0}, "on_each_pair's_order": {"agree": 6, "disagree": 0, "too_close_to_tell": 4}, "mean_difference": -0.26, "mean_absolute_difference_as_percent_of_the_mean_size": 1.5, "mean_absolute_difference_in_changes_between_members_as_percent_of_their_mean_size": 17.3}, "HSE06 against r²SCAN+rVV10": {"on_each_member's_sign": {"agree": 4, "disagree": 0}, "on_each_pair's_order": {"agree": 3, "disagree": 0, "too_close_to_tell": 3}, "mean_difference": 0.225, "mean_absolute_difference_as_percent_of_the_mean_size": 1.6, "mean_absolute_difference_in_changes_between_members_as_percent_of_their_mean_size": 78.9}}}]}